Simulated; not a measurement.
{"material": "R-3m Ti₈C₅(01-12) on P6₃/mmc Ru₂B₃(10-10)", "family": "joints between two conductors", "design": {"substrate": "Ru2B3", "film": "Ti8C5", "fit": 1}, "method": "One abrupt interface between two stoichiometric slabs in vacuum, at 0 K, with the film strained to the substrate. Indices are on the axes of each space group's standard setting. Each crystal was relaxed beforehand in r²SCAN+rVV10 in VASP. The learned potential PET-MAD ranked its faces and endings, and with D3 chose the arrangement, and but for magnetic metals and some other magnets set the film's thinning and inner displacements and each slab's far face, which DFT holds as they are. r²SCAN+rVV10 in our DFT code (PAW, 480 eV, dipole correction) relaxed up to 6 Å on each side of the interface, and the same atoms of each slab alone, for up to three pairs of endings. The values are those of the pair with the highest work of separation less the cost of its two cuts, which is the potential's less what the bare slabs gain in DFT.", "check_against_measurements": {"summary": "The works were compared with published values for 30 pairs. The 6 pairs of solid elements, whose values rest on estimated surface energies, were 0.27 J/m² off (root mean square), but the 24 of a metal on a carbide, nitride or boride, mostly measured as liquid drops and then raised by 28% (the median by which the solid metals' calculated surface energies exceed their liquids' measured surface tensions), were 1.3 J/m² too high on average, and their differences hardly beat predicting none (1.15 against 1.26 J/m²). The work functions of 41 faces, nearly all of elements, were 0.31 eV off, and 0.11 eV too low on average. Works between other compounds, and the distance, are unchecked. About a fifth of the library was added after this comparison: most of its magnets, ordered alloys and semimetals, every crystal of over 24 atoms, and those with Pr, Nd or a noble gas.", "properties": {"work of separation": {"bar": "missed, with an error in a change of 1.18 J/m², against a bar of 0.45 and 1.44 for predicting no change", "least_change_taken_as_resolved": "1.45 J/m²"}, "contact potential": {"bar": "missed, with an error in a change of 0.41 eV, against a bar of 0.30 and 0.82 for predicting no change", "least_change_taken_as_resolved": "0.45 eV"}}}, "warnings": ["Nothing tests how far the two crystals would react in time, or whether this interface could be grown. Other faces, endings or oxygen contents can give very different values."], "caution": "Some of these results are doubtful; see the notes after them.", "substrate": {"formula": "Ru2B3", "space_group": "P6_3/mmc", "lattice_lengths_A": [2.907, 2.907, 12.76], "face": "(10-10)", "cells_in_the_ending": 1, "outer_planes_before_relaxing": "Ru₂B₃, Ru₂B₃ at 0.8 Å, Ru₂B₃ at 2.5 Å", "on_the_relaxed_bare_face": "each element's outermost atom lies at a depth of 0.0 Å for B and 0.0 Å for Ru", "bare_work_function_eV": 5.09}, "film": {"formula": "Ti8C5", "space_group": "R-3m", "lattice_lengths_A": [6.117, 6.117, 14.826], "face": "(01-12)", "cells_in_the_ending": 1, "outer_planes_before_relaxing": "Ti₄C₂, Ti₄C₃ at 2.2 Å", "on_the_relaxed_bare_face": "each element's outermost atom lies at a depth of 0.0 Å for C and 0.1 Å for Ti", "note": "The lattice lengths are the unstrained crystal's, and the bare levels the strained film's.", "bare_work_function_eV": 3.81}, "fit": "2 cells of Ti₈C₅(01-12) on 2 of Ru₂B₃(10-10), with [01-1-1] along [1-210], in 74.2 Å² and 178 atoms; the film is strained by +4.3% and −4.3% in the plane and −0.1% along its normal", "values": {"work_of_separation_J_per_m2": 4.84, "shortest_distance_across_A": 1.48, "contact_potential_eV": -1.28}, "standard_errors": {}, "definitions": {"work_of_separation_J_per_m2": "The energy to part the interface into two relaxed slabs, with the film still strained.", "shortest_distance_across_A": "The shortest distance between an atom of the substrate and one of the film.", "contact_potential_eV": "The film's work function less the substrate's, on the bare faces that join."}, "search": ["the learned potential PET-MAD, with D3's dispersion, relaxed 32 placings of 2 pairs of endings, and has a work of separation of 5.55 J/m² for this one", "Ru₂B₃ ends, before relaxing and in one cell of its face, in Ru₂B₃, Ru₂B₃ at 0.8 Å, Ru₂B₃ at 2.5 Å", "Ti₈C₅ ends, before relaxing and in one cell of its face, in Ti₄C₂, Ti₄C₃ at 2.2 Å"], "other_endings": ["in the same DFT with Ti₈C₅ ending in Ti₄C₃, Ti₄C₂ at 2.2 Å, which ranks 0.22 J/m² behind: contact potential −1.06 eV and work of separation 4.62 J/m², with a bare work function of 4.03 eV for Ti₈C₅ and C–B nearest across (its joined cell's furthest atom, of B, moved 1.47 Å; less sure, for a rearranged joined cell and the start of a reaction or of mixing)"], "bonding": "shortest distance across 1.48 Å (C–B, the film's atom first); contacts within 1.17 times their covalent radii and 0.7 Å of both atoms' shortest: C–B 2.7 per nm² at 1.48–1.66 Å, C–Ru 2.7 per nm² at 2.03–2.07 Å, Ti–B 20.2 per nm² at 2.26–2.79 Å, Ti–Ru 14.8 per nm² at 2.73–2.96 Å", "structure": {"cell_A": [[5.814, 0.0, 0.0], [0.0, 12.76, 0.0], [0.0, 0.0, 38.4]], "symbols": "Ru Ru B B B Ru Ru B B B Ru Ru B B B Ru Ru B B B Ru Ru B B B Ru Ru B B B Ru Ru B B B Ru Ru B B B Ru Ru B B B Ru Ru B B B Ru Ru B B B Ru Ru B B B Ru Ru B B B Ru Ru B B B Ru Ru B B B Ru Ru B B B Ru Ru B B B Ru Ru B B B Ru Ru B B B Ru Ru B B B Ti Ti C C C Ti Ti Ti Ti C C Ti Ti Ti Ti C C C Ti Ti Ti Ti C C Ti Ti Ti Ti C C C Ti Ti Ti Ti C C Ti Ti Ti Ti C C C Ti Ti Ti Ti C C Ti Ti Ti Ti C C C Ti Ti Ti Ti C C Ti Ti Ti Ti C C C Ti Ti Ti Ti C C Ti Ti", "substrate_atoms": 100, "positions_from_the_learned_potential_A": [[2.91, 4.63, 7.5], [2.91, 1.75, 7.51], [2.91, 9.57, 7.49], [2.91, 12.39, 7.48], [2.91, 6.75, 7.47], [1.46, 8.18, 8.19], [1.45, 10.96, 8.19], [1.46, 3.19, 8.04], [1.46, 0.35, 8.12], [1.45, 6.03, 8.12], [1.45, 4.6, 9.88], [1.45, 1.78, 9.88], [1.45, 9.57, 9.9], [1.45, 12.36, 9.86], [1.45, 6.78, 9.86], [0.0, 8.17, 10.73], [0.0, 10.97, 10.73], [5.81, 3.19, 10.71], [0.0, 0.38, 10.7], [5.81, 6.0, 10.7], [2.91, 4.59, 12.38], [2.91, 1.79, 12.38], [2.91, 9.57, 12.38], [2.91, 12.37, 12.38], [2.91, 6.77, 12.38], [1.45, 8.17, 13.22], [1.45, 10.97, 13.22], [1.45, 3.19, 13.22], [1.45, 0.39, 13.22], [1.45, 5.99, 13.22], [1.45, 4.59, 14.88], [1.45, 1.78, 14.89], [1.46, 9.59, 14.91], [1.45, 12.37, 14.92], [1.46, 6.77, 14.89], [5.81, 8.17, 15.71], [0.0, 10.98, 15.75], [0.0, 3.18, 15.75], [5.81, 0.38, 15.78], [5.8, 5.99, 15.71], [2.94, 4.59, 17.37], [2.93, 1.8, 17.39], [2.92, 9.57, 17.45], [2.9, 12.45, 17.52], [2.95, 6.73, 17.4], [1.46, 8.13, 18.17], [1.45, 11.0, 18.22], [1.46, 4.49, 18.86], [1.43, 0.73, 18.5], [1.45, 6.0, 18.06], [5.81, 4.63, 7.5], [0.0, 1.75, 7.51], [0.0, 9.57, 7.49], [0.0, 12.39, 7.48], [5.81, 6.75, 7.47], [4.36, 8.18, 8.19], [4.36, 10.96, 8.19], [4.36, 3.19, 8.04], [4.36, 0.35, 8.12], [4.36, 6.03, 8.12], [4.36, 4.6, 9.88], [4.36, 1.78, 9.88], [4.36, 9.57, 9.9], [4.36, 12.36, 9.86], [4.36, 6.78, 9.86], [2.91, 8.17, 10.73], [2.91, 10.97, 10.73], [2.91, 3.19, 10.71], [2.91, 0.38, 10.7], [2.91, 6.0, 10.7], [5.81, 4.59, 12.38], [5.81, 1.79, 12.38], [5.81, 9.57, 12.38], [5.81, 12.37, 12.38], [5.81, 6.77, 12.38], [4.36, 8.17, 13.22], [4.36, 10.97, 13.22], [4.36, 3.19, 13.22], [4.36, 0.39, 13.22], [4.36, 5.99, 13.22], [4.36, 4.59, 14.86], [4.36, 1.78, 14.87], [4.36, 9.59, 14.9], [4.36, 12.38, 14.92], [4.36, 6.77, 14.88], [2.91, 8.17, 15.71], [2.91, 10.98, 15.75], [2.9, 3.17, 15.75], [2.91, 0.38, 15.79], [2.92, 5.99, 15.71], [5.78, 4.59, 17.38], [5.78, 1.8, 17.38], [5.8, 9.57, 17.45], [0.0, 12.44, 17.52], [5.78, 6.74, 17.39], [4.37, 8.14, 18.2], [4.36, 10.98, 18.24], [4.35, 3.17, 18.32], [4.37, 0.46, 18.36], [4.38, 5.96, 18.25], [4.33, 1.43, 30.8], [4.33, 4.44, 30.8], [2.86, 2.93, 30.93], [5.72, 6.12, 30.92], [5.74, 2.93, 30.87], [1.35, 4.45, 30.76], [1.35, 1.42, 30.76], [5.8, 2.94, 28.71], [2.81, 2.94, 28.68], [1.39, 4.53, 28.72], [1.39, 1.34, 28.72], [5.79, 6.13, 28.72], [2.79, 6.13, 28.69], [1.43, 4.6, 26.64], [1.43, 1.28, 26.64], [5.77, 6.13, 26.58], [2.88, 2.94, 26.58], [2.86, 6.13, 26.56], [4.29, 1.27, 26.5], [4.29, 4.6, 26.49], [2.92, 6.13, 24.46], [5.72, 6.13, 24.39], [4.32, 1.34, 24.42], [4.32, 4.53, 24.41], [2.92, 2.93, 24.43], [5.72, 2.93, 24.37], [4.35, 1.4, 22.34], [4.35, 4.46, 22.33], [2.88, 2.91, 22.25], [5.76, 6.14, 22.22], [5.77, 2.92, 22.24], [1.38, 4.45, 22.26], [1.39, 1.39, 22.16], [0.04, 2.93, 20.06], [2.86, 2.91, 20.12], [1.49, 4.51, 20.33], [1.45, 1.25, 20.06], [0.07, 6.17, 20.06], [2.83, 6.2, 19.88], [4.33, 7.81, 30.8], [4.33, 10.82, 30.8], [2.86, 9.31, 30.93], [5.72, 12.5, 30.92], [5.74, 9.31, 30.87], [1.35, 10.83, 30.76], [1.35, 7.8, 30.76], [5.8, 9.32, 28.71], [2.81, 9.32, 28.68], [1.39, 10.91, 28.72], [1.39, 7.72, 28.72], [5.79, 12.51, 28.72], [2.79, 12.51, 28.69], [1.43, 10.98, 26.64], [1.43, 7.66, 26.64], [5.77, 12.51, 26.58], [2.88, 9.32, 26.58], [2.86, 12.51, 26.56], [4.29, 7.65, 26.5], [4.29, 10.98, 26.49], [2.91, 12.51, 24.47], [5.73, 12.52, 24.41], [4.33, 7.72, 24.42], [4.33, 10.92, 24.44], [2.92, 9.31, 24.45], [5.73, 9.32, 24.39], [4.35, 7.8, 22.36], [4.36, 10.86, 22.38], [2.88, 9.33, 22.3], [5.77, 12.52, 22.26], [5.78, 9.33, 22.29], [1.39, 10.87, 22.25], [1.39, 7.81, 22.2], [0.01, 9.4, 20.15], [2.88, 9.39, 20.2], [1.46, 10.94, 20.24], [1.45, 7.82, 20.19], [0.01, 12.49, 20.17], [2.89, 12.51, 20.02]], "relaxed_positions_A": [[2.91, 4.63, 7.5], [2.91, 1.75, 7.51], [2.91, 9.57, 7.49], [2.91, 12.39, 7.48], [2.91, 6.75, 7.47], [1.46, 8.18, 8.19], [1.45, 10.96, 8.19], [1.46, 3.19, 8.04], [1.46, 0.35, 8.12], [1.45, 6.03, 8.12], [1.45, 4.6, 9.88], [1.45, 1.78, 9.88], [1.45, 9.57, 9.9], [1.45, 12.36, 9.86], [1.45, 6.78, 9.86], [0.0, 8.17, 10.73], [0.0, 10.97, 10.73], [5.81, 3.19, 10.71], [0.0, 0.38, 10.7], [5.81, 6.0, 10.7], [2.91, 4.59, 12.38], [2.91, 1.79, 12.38], [2.91, 9.57, 12.38], [2.91, 12.37, 12.38], [2.91, 6.77, 12.38], [1.45, 8.17, 13.22], [1.45, 10.97, 13.22], [1.45, 3.19, 13.22], [1.45, 0.39, 13.22], [1.45, 5.99, 13.22], [1.46, 4.59, 14.88], [1.46, 1.78, 14.9], [1.46, 9.59, 14.92], [1.46, 12.37, 14.92], [1.46, 6.77, 14.89], [5.81, 8.17, 15.71], [0.0, 10.99, 15.75], [-0.01, 3.19, 15.73], [5.82, 0.39, 15.79], [5.81, 5.99, 15.71], [2.96, 4.6, 17.36], [2.94, 1.82, 17.41], [2.94, 9.58, 17.46], [2.88, 12.46, 17.52], [2.95, 6.74, 17.38], [1.46, 8.13, 18.16], [1.45, 11.01, 18.24], [1.46, 4.49, 18.86], [1.44, 0.74, 18.5], [1.46, 5.97, 18.05], [5.81, 4.63, 7.5], [0.0, 1.75, 7.51], [0.0, 9.57, 7.49], [0.0, 12.39, 7.48], [5.81, 6.75, 7.47], [4.36, 8.18, 8.19], [4.36, 10.96, 8.19], [4.36, 3.19, 8.04], [4.36, 0.35, 8.12], [4.36, 6.03, 8.12], [4.36, 4.6, 9.88], [4.36, 1.78, 9.88], [4.36, 9.57, 9.9], [4.36, 12.36, 9.86], [4.36, 6.78, 9.86], [2.91, 8.17, 10.73], [2.91, 10.97, 10.73], [2.91, 3.19, 10.71], [2.91, 0.38, 10.7], [2.91, 6.0, 10.7], [5.81, 4.59, 12.38], [5.81, 1.79, 12.38], [5.81, 9.57, 12.38], [5.81, 12.37, 12.38], [5.81, 6.77, 12.38], [4.36, 8.17, 13.22], [4.36, 10.97, 13.22], [4.36, 3.19, 13.22], [4.36, 0.39, 13.22], [4.36, 5.99, 13.22], [4.36, 4.59, 14.86], [4.36, 1.79, 14.88], [4.36, 9.59, 14.91], [4.36, 12.38, 14.92], [4.36, 6.77, 14.88], [2.92, 8.17, 15.71], [2.91, 10.99, 15.75], [2.92, 3.18, 15.73], [2.91, 0.39, 15.8], [2.92, 5.99, 15.71], [5.77, 4.6, 17.39], [5.79, 1.82, 17.4], [5.79, 9.58, 17.46], [0.03, 12.46, 17.52], [5.78, 6.74, 17.38], [4.37, 8.15, 18.23], [4.37, 11.01, 18.29], [4.35, 3.17, 18.39], [4.37, 0.49, 18.32], [4.38, 5.96, 18.26], [4.29, 1.39, 30.82], [4.28, 4.41, 30.82], [2.81, 2.9, 30.95], [5.67, 6.09, 30.95], [5.7, 2.9, 30.9], [1.3, 4.41, 30.79], [1.3, 1.39, 30.79], [5.75, 2.9, 28.74], [2.76, 2.9, 28.71], [1.34, 4.49, 28.75], [1.35, 1.31, 28.75], [5.75, 6.09, 28.75], [2.75, 6.09, 28.72], [1.39, 4.56, 26.67], [1.39, 1.25, 26.67], [5.72, 6.09, 26.61], [2.83, 2.9, 26.61], [2.81, 6.09, 26.59], [4.24, 1.24, 26.52], [4.24, 4.57, 26.52], [2.89, 6.09, 24.48], [5.7, 6.09, 24.42], [4.29, 1.31, 24.45], [4.3, 4.5, 24.44], [2.9, 2.9, 24.46], [5.71, 2.89, 24.4], [4.34, 1.35, 22.37], [4.34, 4.43, 22.36], [2.86, 2.87, 22.28], [5.76, 6.1, 22.25], [5.76, 2.88, 22.27], [1.37, 4.41, 22.28], [1.38, 1.35, 22.22], [0.01, 2.87, 20.1], [2.87, 2.86, 20.13], [1.48, 4.43, 20.34], [1.45, 1.23, 20.08], [0.09, 6.1, 20.1], [2.83, 6.12, 19.9], [4.29, 7.77, 30.82], [4.28, 10.79, 30.82], [2.81, 9.28, 30.95], [5.67, 12.47, 30.95], [5.7, 9.28, 30.9], [1.3, 10.79, 30.79], [1.3, 7.77, 30.79], [5.75, 9.28, 28.74], [2.76, 9.28, 28.71], [1.34, 10.87, 28.75], [1.35, 7.69, 28.75], [5.75, 12.47, 28.75], [2.75, 12.47, 28.72], [1.39, 10.94, 26.67], [1.39, 7.63, 26.67], [5.72, 12.47, 26.61], [2.83, 9.28, 26.61], [2.81, 12.47, 26.59], [4.24, 7.62, 26.52], [4.24, 10.95, 26.52], [2.88, 12.48, 24.49], [5.7, 12.48, 24.44], [4.3, 7.69, 24.44], [4.3, 10.88, 24.46], [2.9, 9.28, 24.46], [5.7, 9.28, 24.42], [4.34, 7.75, 22.37], [4.34, 10.84, 22.4], [2.86, 9.29, 22.31], [5.76, 12.48, 22.29], [5.76, 9.3, 22.3], [1.38, 10.84, 22.28], [1.38, 7.76, 22.22], [0.04, 9.36, 20.17], [2.86, 9.35, 20.2], [1.48, 10.93, 20.27], [1.46, 7.77, 20.2], [0.03, 12.47, 20.21], [2.89, 12.5, 20.05]], "largest_force_eV_per_A": 0.071}, "notes_on_the_results": {"warnings": ["The joined cell has rearranged, moving an atom of B in Ru₂B₃ by 1.4 Å, and another search could end elsewhere.", "The crystals have begun to react or mix, and the values include that. These atoms have lost at least half of their shortest bonds to their own crystal, and are bonded to the other: 1 B of Ru₂B₃ (from Ru to C)."]}, "run_times": ["structure search with the learned potential PET-MAD and D3 (178 atoms): 322 s on 16 vCPUs (AMD EPYC).", "r²SCAN+rVV10 relaxation of a slab in our DFT code, 5 runs (78 to 178 atoms): 64 to 618 s each on 16 vCPUs (AMD EPYC).", "r²SCAN+rVV10 single point of a slab in our DFT code, 2 runs (178 atoms): 147 to 176 s each on 60 vCPUs (AMD EPYC, Intel Xeon).", "r²SCAN+rVV10 single point of a slab in our DFT code, 3 runs (78 to 100 atoms): 77 to 149 s each on 16 vCPUs (AMD EPYC, Intel Xeon)."]}